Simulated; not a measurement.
{"formula": "K3SmGa3B12S12I", "space_group": "P6_322", "property": "the gap and the moments in a hybrid functional", "method": {"name": "a hybrid functional, starting from the crystal as relaxed in r²SCAN", "program": "dft", "settings": {"hybrid": "r2SCAN0"}, "run_in": "r²SCAN0", "as_run": ["The DFT code calculated the crystal as relaxed in r²SCAN, with no atom moved, in r²SCAN0, which has 25% exact exchange at every range, with the rest of exchange and correlation from r²SCAN."], "in_general": "Bands and any moments are made self-consistent in the hybrid from the ground state's magnetic order, with atoms held and without spin–orbit coupling. The less a crystal screens, the more exact exchange it needs. In our tests against 125 nonmagnetic solids' measured gaps, HSE06 was mostly nearer where PBE0 gave under 5 eV, which averaged 0.5 too wide. PBE0 was nearer above. Beyond 6.5 eV both fell short. The DFT code gives the levels and the moments, and our own scripts find the band edges among them.", "caveats": ["The 4f electrons of Sm are held in the core, so these bands lack their levels, some of which may really lie inside a gap.", "Spin–orbit coupling, which is left out, may narrow this gap. In our tests on 207 iodides, pooled over methods from PBE and r²SCAN to hybrids and G₀W₀, it took 0.2 eV off the gap in the median, and up to 0.5.", "Our PAW files hold the 4f electrons of Sm in the core, as those of a trivalent ion, so its 4f moments and levels are left out unless a method treats that shell by name."]}, "notes": ["The DFT code calculated the crystal as relaxed in r²SCAN, with no atom moved, in r²SCAN0, which has 25% exact exchange at every range, with the rest of exchange and correlation from r²SCAN.", "The 4f electrons of Sm are held in the core, so these bands lack their levels, some of which may really lie inside a gap."], "structure": {"cell": {"a": 12.94, "c": 9.311}, "sites": [["K", "6g", 0.782, 0, 0], ["Sm", "2c", "1/3", "2/3", 0.25], ["Ga", "6g", 0.4601, 0, 0], ["B", "12i", 0.2047, 0.5365, 0.7842], ["B", "12i", 0.2527, 0.5889, 0.6064], ["S", "12i", 0.0671, 0.3936, 0.8212], ["S", "12i", 0.1589, 0.5072, 0.447], ["I", "2b", 0, 0, 0.25]], "relaxed_in": "r²SCAN", "starting_structure": "a measured one from the Crystallography Open Database"}, "values": {"band_gap_by_r²SCAN0_in_eV": 4.34}, "notes_on_the_results": {"notes": ["Band gap (r²SCAN0): 4.34 eV, direct, at Γ. Spin–orbit coupling, which is left out, may narrow this gap. In our tests on 207 iodides, pooled over methods from PBE and r²SCAN to hybrids and G₀W₀, it took 0.2 eV off the gap in the median, and up to 0.5. r²SCAN's own gap is 2.78 eV, and direct."]}, "run_times": {"this_calculation": ["r²SCAN0 single point with band energies (64 atoms, 2×2×2 k-mesh, bands at 3 k-points): 27 min on 32 vCPUs (AMD EPYC)."]}}